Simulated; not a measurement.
{"material": "amorphous Ta₅₁Si₂₆Ti₂₃ oxide", "family": "optical oxide films and glasses", "design": {"base": "Ta", "second": "Si", "second_percent": 26, "third": "Ti", "third_percent": 23, "fourth": null, "fourth_percent": 0}, "nominal_atomic_percent": {"O": 69.28, "Si": 7.99, "Ta": 15.67, "Ti": 7.07}, "method": "One cell of this glass, which learned potentials quenched from the melt and DFT then relaxed. One cell's values scatter about the glass's. Springs kept the hot anions from pairing. So fast a quench leaves more disorder than a real glass has, and the composition may really crystallise or unmix. VASP then calculated the cells in r²SCAN+rVV10 at one k-point, without spin. A cell counts as relaxed if no force is over 0.15 eV/Å. A learned potential proposes how the ions follow a strain or a field, and directions in which it slides are pinned. That can leave one cell's modulus a fifth too high. The moduli are Voigt's averages, an upper bound. Neighbours are counted within 1.32 times the cation's usual distance to its three nearest anions, and their means are over the cations. The mean bond length averages each kind of bond's median. The formation energy is from the elements' crystals and molecules, whose runs had their own cutoff and k-meshes, with no correction. The electrons' responses are plain r²SCAN's. The spectrum is of independent electrons on a finer mesh, with the empty bands raised by HSE06's shift. Tauc's line is fitted where α is 30,000 to 200,000 per cm, and no gap is given where it ends well below the cells' lowest transitions. The index is at 633 nm, from ε∞ in a finite field, with that spectrum's dispersion.", "check_against_measurements": {"summary": "Against measurements on dense films and bulk glasses of oxides and oxynitrides, this method's mean error, and its root-mean-square error in a change, were: density 1% low and 5% (45 cases); Young's modulus 18% low and 21% (29 cases); index 1% high and 3% (34 cases); dielectric constant κ 3% low and 37% (76 cases); Tauc gap 13% low and 23% (31 cases, and 1 with no value). Over amorphous materials of all sorts, they were 1% high and 2% for 50 bond lengths, and 1% high and 13% for 53 coordination numbers. No formation energy or thermal conductivity was compared.", "properties": {"density": {"bar": "met", "least_change_taken_as_resolved": "12%"}, "Young's modulus": {"bar": "missed, with an error in a change of 21% (23% among films), against a bar of 11% and 64% for predicting no change", "least_change_taken_as_resolved": "26%"}, "refractive index": {"bar": "missed, with an error in a change of 4.1% among films, against a bar of 3.5% and 19% for predicting no change", "least_change_taken_as_resolved": "7%"}, "dielectric constant κ": {"bar": "missed, with an error in a change of 37% (45% among films), against a bar of 15% and 90% for predicting no change", "least_change_taken_as_resolved": "57%"}, "Tauc gap": {"bar": "missed, with an error in a change of 23%, against a bar of 9% and 39% for predicting no change", "least_change_taken_as_resolved": "26%"}, "mean bond length": {"bar": "missed, with an error in a change of 2.7% among films, against a bar of 2% and 22% for predicting no change", "least_change_taken_as_resolved": "4%"}, "mean coordination number": {"bar": "missed, with an error in a change of 13% (15% among films), against a bar of 10% and 69% for predicting no change", "least_change_taken_as_resolved": "17%"}}}, "atoms_in_the_cell": {"O": 70, "Si": 8, "Ta": 16, "Ti": 7}, "density_g_per_cm3": 5.445, "youngs_modulus_gpa": 79.342, "mean_coordination": 5.161, "mean_bond_length_angstrom": 1.883, "formation_energy_ev_per_atom": -3.042, "static_dielectric_constant": 13.482, "refractive_index": 1.966, "tauc_gap_ev": 4.476, "bulk_modulus_gpa": 54.617, "shear_modulus_gpa": 31.538, "electronic_dielectric_constant": 3.718, "hse06_gap_between_levels_at_gamma_ev": 4.76, "failures": [], "structure_from_the_learned_potential": {"cubic_cell_side_angstrom": 11.181, "positions_angstrom": {"O": [[4.687, 6.217, 3.263], [5.592, 10.595, 5.094], [7.236, 4.367, 6.908], [9.405, 5.332, 0.178], [5.765, 6.847, 10.761], [10.069, 0.925, 3.577], [5.278, 4.664, 5.288], [2.831, 10.011, 10.002], [4.86, 4.718, 0.964], [1.066, 1.249, 4.965], [10.945, 9.106, 3.978], [3.303, 0.901, 5.673], [1.302, 10.995, 2.829], [4.038, 8.833, 6.412], [10.522, 3.222, 10.132], [0.498, 9.431, 10.198], [9.19, 0.84, 6.095], [6.112, 0.946, 9.971], [3.074, 8.525, 3.903], [8.027, 10.236, 10.63], [5.435, 1.931, 1.386], [9.474, 6.665, 2.527], [2.89, 4.547, 3.914], [2.59, 1.474, 8.575], [8.034, 11.015, 8.129], [6.12, 6.47, 7.939], [8.618, 2.59, 8.663], [3.285, 6.613, 0.403], [8.364, 2.43, 0.32], [10.476, 0.21, 9.386], [4.197, 2.913, 10.312], [4.896, 1.582, 3.933], [10.693, 6.551, 4.928], [6.791, 3.953, 10.329], [4.035, 5.114, 9.063], [3.417, 6.487, 5.57], [5.343, 11.018, 7.446], [2.075, 4.151, 0.973], [2.589, 2.226, 2.71], [10.427, 9.02, 1.385], [9.353, 8.049, 10.611], [5.655, 9.041, 9.194], [6.996, 6.812, 1.964], [1.432, 8.202, 5.881], [7.538, 1.304, 2.741], [9.168, 3.548, 5.13], [6.846, 2.121, 5.533], [3.109, 7.614, 9.269], [4.767, 8.449, 1.795], [1.387, 1.146, 10.833], [1.268, 10.922, 7.504], [2.327, 3.302, 6.892], [0.248, 3.623, 4.33], [2.318, 8.926, 1.343], [6.482, 3.547, 3.27], [6.752, 8.892, 6.711], [11.072, 2.041, 7.089], [3.808, 10.697, 2.77], [9.932, 0.216, 1.163], [8.339, 6.691, 6.636], [4.882, 2.475, 7.376], [10.006, 8.767, 6.288], [1.974, 3.881, 9.763], [8.507, 5.433, 8.891], [0.153, 2.68, 1.658], [0.377, 5.372, 2.569], [0.67, 6.991, 11.078], [9.282, 3.689, 2.616], [7.902, 8.186, 4.15], [8.029, 5.577, 4.17]], "Si": [[2.978, 8.034, 5.444], [7.539, 5.736, 7.659], [5.405, 9.717, 6.438], [11.104, 8.118, 5.261], [3.48, 9.151, 2.458], [8.012, 6.912, 3.183], [6.06, 2.043, 2.85], [4.092, 5.437, 4.543]], "Ta": [[10.369, 1.953, 5.17], [1.496, 3.874, 2.863], [8.674, 4.039, 10.182], [5.259, 1.168, 5.939], [5.008, 7.322, 9.18], [2.739, 0.755, 3.732], [3.447, 4.808, 10.906], [9.152, 1.899, 1.907], [2.053, 8.266, 10.763], [1.422, 11.028, 9.388], [5.188, 6.614, 1.479], [0.855, 2.891, 11.058], [7.09, 3.947, 5.068], [10.053, 5.051, 3.789], [9.426, 1.094, 8.042], [3.465, 3.245, 8.347]], "Ti": [[5.871, 2.457, 10.895], [9.803, 9.864, 10.96], [6.776, 10.586, 9.365], [10.144, 7.006, 0.609], [10.831, 10.378, 2.683], [1.71, 1.437, 6.813], [8.278, 8.306, 5.953]]}}, "structure_relaxed_by_dft": {"cubic_cell_side_angstrom": 11.174, "positions_angstrom": {"O": [[4.7, 6.216, 3.259], [5.57, 10.58, 5.096], [7.237, 4.367, 6.902], [9.401, 5.32, 0.178], [5.766, 6.827, 10.738], [10.066, 0.927, 3.572], [5.275, 4.639, 5.281], [2.83, 9.996, 10.023], [4.86, 4.715, 0.971], [1.064, 1.257, 4.962], [10.917, 9.094, 3.977], [3.297, 0.905, 5.675], [1.295, 10.975, 2.858], [4.021, 8.832, 6.441], [10.514, 3.21, 10.114], [0.499, 9.423, 10.207], [9.191, 0.831, 6.088], [6.125, 0.967, 9.951], [3.098, 8.545, 3.915], [8.019, 10.235, 10.636], [5.428, 1.931, 1.377], [9.472, 6.654, 2.532], [2.885, 4.552, 3.917], [2.578, 1.485, 8.578], [8.028, 10.985, 8.125], [6.131, 6.474, 7.93], [8.594, 2.583, 8.65], [3.292, 6.612, 0.414], [8.338, 2.449, 0.32], [10.484, 0.206, 9.362], [4.195, 2.928, 10.301], [4.892, 1.585, 3.942], [10.68, 6.546, 4.931], [6.775, 3.972, 10.299], [4.026, 5.122, 9.04], [3.431, 6.489, 5.568], [5.348, 11.024, 7.455], [2.076, 4.137, 0.971], [2.58, 2.224, 2.711], [10.393, 9.008, 1.383], [9.36, 8.034, 10.576], [5.636, 9.041, 9.209], [7.006, 6.836, 1.946], [1.43, 8.194, 5.874], [7.53, 1.284, 2.734], [9.165, 3.563, 5.138], [6.861, 2.109, 5.535], [3.088, 7.602, 9.269], [4.769, 8.45, 1.785], [1.382, 1.136, 10.838], [1.288, 10.909, 7.487], [2.325, 3.3, 6.866], [0.253, 3.621, 4.337], [2.297, 8.901, 1.366], [6.486, 3.538, 3.263], [6.734, 8.877, 6.73], [11.067, 2.041, 7.081], [3.807, 10.708, 2.734], [9.939, 0.221, 1.158], [8.34, 6.695, 6.603], [4.881, 2.477, 7.378], [10.006, 8.773, 6.306], [1.975, 3.88, 9.755], [8.522, 5.441, 8.874], [0.149, 2.68, 1.659], [0.367, 5.362, 2.556], [0.663, 6.965, 11.087], [9.278, 3.675, 2.624], [7.908, 8.194, 4.153], [8.011, 5.576, 4.158]], "Si": [[2.981, 8.036, 5.45], [7.547, 5.743, 7.641], [5.395, 9.713, 6.453], [11.092, 8.113, 5.269], [3.483, 9.152, 2.456], [8.006, 6.92, 3.179], [6.054, 2.035, 2.842], [4.099, 5.435, 4.538]], "Ta": [[10.372, 1.961, 5.167], [1.493, 3.868, 2.866], [8.665, 4.033, 10.156], [5.269, 1.172, 5.941], [4.995, 7.309, 9.162], [2.749, 0.751, 3.734], [3.443, 4.796, 10.897], [9.143, 1.894, 1.899], [2.048, 8.249, 10.771], [1.428, 11.022, 9.385], [5.192, 6.612, 1.47], [0.856, 2.886, 11.052], [7.098, 3.942, 5.06], [10.039, 5.055, 3.792], [9.415, 1.084, 8.03], [3.46, 3.256, 8.331]], "Ti": [[5.876, 2.47, 10.884], [9.801, 9.838, 10.95], [6.77, 10.577, 9.375], [10.132, 6.99, 0.602], [10.814, 10.376, 2.689], [1.718, 1.43, 6.805], [8.27, 8.328, 5.957]]}}, "run_times": ["melt and quench on the learned potential PET-MAD-S 1.6 (with VASP's single points, to correct its pressure), 6 runs (101 to 104 atoms): 7,341 to 7,981 s each on 4 vCPUs (AMD EPYC).", "r²SCAN+rVV10 relaxation in VASP, 6 runs (101 to 104 atoms): 567 to 2,599 s each on 16 vCPUs (AMD EPYC).", "r²SCAN response to a field in VASP, 4 runs (101 atoms): 1,451 to 2,276 s each on 16 vCPUs (AMD EPYC, Intel Xeon).", "r²SCAN+rVV10 force constants in VASP, 4 runs (101 atoms): 506 to 983 s each on 16 vCPUs (AMD EPYC, Intel Xeon).", "r²SCAN+rVV10 elastic constants in VASP, 6 runs (101 to 104 atoms): 1,017 to 1,828 s each on 16 vCPUs (AMD EPYC).", "HSE06 levels in VASP, 4 runs (101 atoms): 186 to 368 s each on 16 vCPUs (AMD EPYC, Intel Xeon).", "r²SCAN optical spectrum in VASP, 4 runs (101 atoms): 555 to 1,052 s each on 16 vCPUs (AMD EPYC).", "r²SCAN response to a field in VASP (again, by damped steps, as the Born charges had missed their sum rule) (101 atoms): 2,958 s on 16 vCPUs (AMD EPYC)."]}